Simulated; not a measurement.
{"formula": "SrAu4Ge3", "space_group": "P4/mmm", "property": "optical response and colour of a metal", "method": {"name": "r²SCAN", "program": "dft", "known_error": "In our tests on 21 metals, its reflectance near 633 nm missed the measured one by 4 percentage points in the median, but by 19 to 28 in copper, TiN and AuAl₂, and in an earlier test by 38 in VN."}, "notes": ["The spectrum is that of independent particles, without local fields or spin–orbit coupling. The free electrons' damping isn't calculated, but taken as 0.1 eV. The transitions between bands are smeared by 0.1 eV, and their lifetimes, which would smooth peaks and dips, are left out.", "A reflectance is a flat surface's at normal incidence, and the colour is that of its mirror reflection in daylight. They and ε are means over polarisations. The film is free-standing and has that mean ε, and the sunlight is AM1.5G. The sphere is far smaller than the wavelength, and a value for a range is a mean over photon energy.", "r²SCAN puts the filled d bands of Au too high, so any transitions from them begin too low, in a true metal by some tenths of an eV.", "The lowest plasmon is taken as the first energy at which ε₁ rises through zero with an ε₂ under 2, or under 5 if that zero is sharp. The strongest peak of energy loss can lie far higher. Over 8 eV ε₁ often grazes zero, so the plasmon can be many eV wide, and another zero could have counted. Its energy hasn't been tested against measurement."], "structure": {"cell": {"a": 4.573, "c": 7.94}, "sites": [["Sr", "1a", 0, 0, 0], ["Au", "4i", 0, 0.5, 0.3131], ["Ge", "1b", 0, 0, 0.5], ["Ge", "2h", 0.5, 0.5, 0.1595]], "relaxed_in": "r²SCAN", "starting_structure": "a calculated one from the Alexandria database"}, "values": {"unscreened_plasma_energy_of_free_electrons_eV": 5.38, "least_unscreened_plasma_energy_over_polarisations_eV": 4.42, "polarisation_of_plasmon_and_onset": "across c", "lowest_plasmon_eV": 12.82, "interband_onset_eV": null, "reflectance_percent": {"450 nm": 53, "550 nm": 55, "633 nm": 54, "650 nm": 55}, "permittivity_at_633_nm": {"ε1": -0.62, "ε2": 16}, "interband_ε2": {"0.5 eV": 49, "0.75 eV": 31, "1 eV": 23, "1.25 eV": 22, "1.5 eV": 20, "2 eV": 16, "3 eV": 12, "5 eV": 6.3}, "plasmonic_quality_−ε1/ε2_at_633_nm": 0.04, "colour_CIELAB": {"L*": 79, "a*": 1, "b*": 1, "C*": 2}, "sunlight_absorbed_by_an_opaque_piece_percent": 39, "daylight_through_a_10_nm_film_percent": 25, "width_of_hyperbolic_range_eV": 0.0, "absorption_of_a_small_sphere_in_water_um2_per_um3": {"400 to 700 nm": 17, "700 to 1350 nm": 6.4}, "mean_interband_ε2_from_800_to_2500_nm": 28}, "ground_state": {"method": "r²SCAN", "program": "dft", "energy_above_hull_meV_per_atom": 64, "magnetic_order": "none"}, "notes_on_the_results": {"notes": ["The free electrons' plasma energy is 5.38 eV (5.8 across c and 4.4 along c). The plasmon is given for light polarised across c, where the crystal conducts best. That polarisation's ε₁ first rises through zero at 1.74 eV, but with an ε₂ of 16 that is too damped to count as a plasmon. The lowest zero that is sharp, or has little loss, is the plasmon at 12.82 eV.", "For light polarised across c, the ε₂ of the transitions between bands is already over 1 at 0.3 eV, the lowest energy that is looked at, so no onset is given. A clear window, in which it stays under 1 just above the plasmon, is looked for only where the plasmon lies under 5 eV.", "At 633 nm, by axis, ε is 2.8 + 19i across c and −7.5 + 11i along c. Depending on the polarisation, it reflects 50% across c and 62% along c, a contrast of 11 points by the unrounded values.", "The absorption of a small sphere of it in water has no strong, clear peak between 0.5 and 5 eV, but rises to 80 μm² per μm³ by 5 eV. The sphere's plasmon needs ε₁ near −3.5 and a small ε₂.", "From 2.41 eV to 3.67 eV, ε₁ is negative for one polarisation and positive for another, and that is the widest of several such stretches. But to count as hyperbolic it has to be larger in size than ε₂ in both, and no such range is 0.05 eV wide. Within that stretch it comes nearest at 2.68 eV, where ε is −6.1 + 17i across c and 2.0 + 10i along c."]}, "run_times": {"this_property": ["r²SCAN single point with independent-particle optics (8 atoms, 384 k-points, 192-point k-mesh for the optics, 119 bands, k·p interpolation between the k-points): 63 s on 4 vCPUs (AMD EPYC)."]}}